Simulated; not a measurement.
{"formula": "Y3IrAl3GeSi", "space_group": "P-6", "property": "plasma frequency and Fermi velocity", "method": {"name": "r²SCAN", "program": "The DFT code and BoltzTraP2 26.3.1", "known_error": "In our tests on 28 metals, its plasma frequencies missed the measured ones by 13% in the median and were mostly too high, most of all in the magnets Fe and FeSn, at 1.7 and 2.6 times the measured."}, "notes": ["BoltzTraP2 interpolated the bands from 162 irreducible k-points. The sums over the Fermi surface are at 300 K, without spin–orbit coupling. The plasma frequency is Drude's, unscreened. All electrons are taken to have one mean free path λ, which isn't calculated. Correlations that make electrons heavier are left out."], "values": {"plasma_frequency_eV": 2.81, "rms_fermi_velocity_1e5_m_per_s": 4.95, "resistivity_times_mean_free_path_1e-16_ohm_m2": 31.9, "lowest_plasma_frequency_eV": 2.6, "highest_plasma_frequency_eV": 3.19, "resistivity_times_mean_free_path_along_best_axis_1e-16_ohm_m2": 22.2, "resistivity_times_mean_free_path_along_worst_axis_1e-16_ohm_m2": 40.9}, "structure": {"cell": {"a": 6.93, "c": 4.221}, "sites": [["Y", "3j", 0.416, 0.0013, 0], ["Ir", "1a", 0, 0, 0], ["Al", "3k", 0.2307, 0.2267, 0.5], ["Ge", "1d", "1/3", "2/3", 0.5], ["Si", "1f", "2/3", "1/3", 0.5]], "relaxed_in": "r²SCAN", "starting_structure": "a calculated one from the Open Quantum Materials Database"}, "ground_state": {"method": "r²SCAN", "program": "dft", "energy_above_hull_meV_per_atom": 0, "magnetic_order": "none"}, "notes_on_the_results": {"notes": ["The plasma frequency is 2.60 eV in the ab plane and 3.19 along c, with a root mean square of 2.81. On their own k-mesh, these sums have 0.24 states per eV and atom at the Fermi level.", "The resistivity times λ is 40.9 × 10⁻¹⁶ Ω m² in the ab plane and 22.2 along c, with a harmonic mean of 31.9."]}, "run_times": {"this_property": ["r²SCAN single point with band energies (9 atoms, 360 k-points, bands at 54 k-points): 34 s on 4 vCPUs (AMD EPYC).", "r²SCAN single point with band energies, 2 runs (9 atoms, 360 k-points): 17 s (bands at 162 k-points) and 18 s (bands at 320 k-points) on 16 vCPUs (AMD EPYC).", "BoltzTraP2, band interpolation and Boltzmann transport, 2 runs (9 atoms, 5 bands): 5 s (162 irreducible k-points) and 6 s (54 irreducible k-points) on 4 vCPUs (AMD EPYC).", "Together these used 12 vCPU-minutes."]}}